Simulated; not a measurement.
{"formula": "Ta2O5", "space_group": "Cm", "property": "infrared spectrum", "method": {"name": "r²SCAN, from the harmonic vibrations at Γ and the Born charges", "program": "dft", "known_error": "In our tests of r²SCAN on 200 measured infrared and Raman lines of 41 crystals, half of the frequencies were within 1.6% and nine in ten within 7%, soft ones worst, but no intensity was compared with a measurement."}, "notes": ["By symmetry, the optical modes are 35A′ + 25A″, seen in both Raman and infrared spectra.", "Only a few kinds of bond are examined in naming a mode's motion, so it may also stretch others.", "The lines are at their harmonic, transverse frequencies. Stability away from Γ wasn't calculated. Intensities are areas, averaged over directions and for a mole of the formula as it's written. A relative one has the largest as 100. Brackets give the direction of the field that is absorbed. Only the main shares of the kinetic energy are given.", "The values leave out spin–orbit coupling.", "The remaining notes are on the crystal's structure and ground state.", "In a wide-gap oxide of Ti, V, Nb, Ta, Mo or W, the gap in r²SCAN is typically 0 to 15% below the measured edge of absorption, by our tests."], "caution": "The crystal's structure or ground state is in some doubt; see the notes after the results.", "values": {"infrared_active_lines": 60, "strongest_line_cm-1": 342, "its_intensity_km_per_mol": 1082, "total_intensity_km_per_mol": 10919, "highest_polar_longitudinal_frequency_cm-1": 954, "lines": [{"frequency_cm-1": 70, "symmetry": "A′ (⊥ b)", "relative_intensity": 1, "raman_active": true, "kinetic_energy": "Ta 93%"}, {"frequency_cm-1": 76, "symmetry": "A″ (∥ b)", "relative_intensity": 0, "raman_active": true, "kinetic_energy": "Ta 98%"}, {"frequency_cm-1": 87, "symmetry": "A″ (∥ b)", "relative_intensity": 8, "raman_active": true, "kinetic_energy": "Ta 83%, O 17%"}, {"frequency_cm-1": 89, "symmetry": "A′ (⊥ b)", "relative_intensity": 0, "raman_active": true, "kinetic_energy": "Ta 95%"}, {"frequency_cm-1": 99, "symmetry": "A′ (⊥ b)", "relative_intensity": 5, "raman_active": true, "kinetic_energy": "Ta 88%"}, {"frequency_cm-1": 111, "symmetry": "A″ (∥ b)", "relative_intensity": 2, "raman_active": true, "kinetic_energy": "Ta 95%"}, {"frequency_cm-1": 127, "symmetry": "A′ (⊥ b)", "relative_intensity": 6, "raman_active": true, "kinetic_energy": "Ta 86%"}, {"frequency_cm-1": 138, "symmetry": "A″ (∥ b)", "relative_intensity": 9, "raman_active": true, "kinetic_energy": "Ta 83%, O 17%"}, {"frequency_cm-1": 147, "symmetry": "A′ (⊥ b)", "relative_intensity": 7, "raman_active": true, "kinetic_energy": "Ta 66%, O 34%"}, {"frequency_cm-1": 150, "symmetry": "A″ (∥ b)", "relative_intensity": 6, "raman_active": true, "kinetic_energy": "Ta 58%, O 42%"}, {"frequency_cm-1": 167, "symmetry": "A′ (⊥ b)", "relative_intensity": 39, "raman_active": true, "kinetic_energy": "O 59%, Ta 41%"}, {"frequency_cm-1": 193, "symmetry": "A″ (∥ b)", "relative_intensity": 6, "raman_active": true, "kinetic_energy": "O 57%, Ta 43%"}, {"frequency_cm-1": 196, "symmetry": "A′ (⊥ b)", "relative_intensity": 25, "raman_active": true, "kinetic_energy": "Ta 55%, O 45%"}, {"frequency_cm-1": 199, "symmetry": "A′ (⊥ b)", "relative_intensity": 7, "raman_active": true, "kinetic_energy": "Ta 68%, O 32%"}, {"frequency_cm-1": 205, "symmetry": "A″ (∥ b)", "relative_intensity": 14, "raman_active": true, "kinetic_energy": "O 90%"}, {"frequency_cm-1": 226, "symmetry": "A″ (∥ b)", "relative_intensity": 18, "raman_active": true, "kinetic_energy": "O 74%, Ta 26%"}, {"frequency_cm-1": 230, "symmetry": "A″ (∥ b)", "relative_intensity": 24, "raman_active": true, "kinetic_energy": "O 71%, Ta 29%"}, {"frequency_cm-1": 234, "symmetry": "A′ (⊥ b)", "relative_intensity": 0, "raman_active": true, "kinetic_energy": "O 58%, Ta 42%"}, {"frequency_cm-1": 249, "symmetry": "A′ (⊥ b)", "relative_intensity": 0, "raman_active": true, "kinetic_energy": "Ta 57%, O 43%"}, {"frequency_cm-1": 266, "symmetry": "A′ (⊥ b)", "relative_intensity": 21, "raman_active": true, "kinetic_energy": "O 74%, Ta 26%"}, {"frequency_cm-1": 268, "symmetry": "A″ (∥ b)", "relative_intensity": 0, "raman_active": true, "kinetic_energy": "O 86%"}, {"frequency_cm-1": 273, "symmetry": "A′ (⊥ b)", "relative_intensity": 23, "raman_active": true, "kinetic_energy": "O 66%, Ta 34%"}, {"frequency_cm-1": 290, "symmetry": "A′ (⊥ b)", "relative_intensity": 54, "raman_active": true, "kinetic_energy": "O 82%, Ta 18%"}, {"frequency_cm-1": 297, "symmetry": "A″ (∥ b)", "relative_intensity": 1, "raman_active": true, "kinetic_energy": "O 92%"}, {"frequency_cm-1": 311, "symmetry": "A″ (∥ b)", "relative_intensity": 3, "raman_active": true, "kinetic_energy": "O 92%"}, {"frequency_cm-1": 330, "symmetry": "A′ (⊥ b)", "relative_intensity": 11, "raman_active": true, "kinetic_energy": "O 83%, Ta 17%"}, {"frequency_cm-1": 341, "symmetry": "A″ (∥ b)", "relative_intensity": 19, "raman_active": true, "kinetic_energy": "O 97%"}, {"frequency_cm-1": 342, "symmetry": "A′ (⊥ b)", "relative_intensity": 100, "raman_active": true, "kinetic_energy": "O 71%, Ta 29%"}, {"frequency_cm-1": 357, "symmetry": "A″ (∥ b)", "relative_intensity": 0, "raman_active": true, "kinetic_energy": "O 89%"}, {"frequency_cm-1": 360, "symmetry": "A′ (⊥ b)", "relative_intensity": 2, "raman_active": true, "kinetic_energy": "O 84%, Ta 16%"}, {"frequency_cm-1": 380, "symmetry": "A″ (∥ b)", "relative_intensity": 0, "raman_active": true, "kinetic_energy": "O 81%, Ta 19%"}, {"frequency_cm-1": 381, "symmetry": "A′ (⊥ b)", "relative_intensity": 7, "raman_active": true, "kinetic_energy": "O 91%"}, {"frequency_cm-1": 396, "symmetry": "A′ (⊥ b)", "relative_intensity": 14, "raman_active": true, "kinetic_energy": "O 94%"}, {"frequency_cm-1": 407, "symmetry": "A″ (∥ b)", "relative_intensity": 13, "raman_active": true, "kinetic_energy": "O 90%"}, {"frequency_cm-1": 408, "symmetry": "A′ (⊥ b)", "relative_intensity": 11, "raman_active": true, "kinetic_energy": "O 91%"}, {"frequency_cm-1": 443, "symmetry": "A″ (∥ b)", "relative_intensity": 29, "raman_active": true, "kinetic_energy": "O 97%"}, {"frequency_cm-1": 443, "symmetry": "A′ (⊥ b)", "relative_intensity": 31, "raman_active": true, "kinetic_energy": "O 96%"}, {"frequency_cm-1": 447, "symmetry": "A′ (⊥ b)", "relative_intensity": 42, "raman_active": true, "kinetic_energy": "O 74%, Ta 26%"}, {"frequency_cm-1": 459, "symmetry": "A′ (⊥ b)", "relative_intensity": 6, "raman_active": true, "kinetic_energy": "O 99%"}, {"frequency_cm-1": 470, "symmetry": "A″ (∥ b)", "relative_intensity": 0, "raman_active": true, "kinetic_energy": "O 99%", "motion": "stretches Ta–O"}, {"frequency_cm-1": 473, "symmetry": "A′ (⊥ b)", "relative_intensity": 6, "raman_active": true, "kinetic_energy": "O 95%"}, {"frequency_cm-1": 503, "symmetry": "A′ (⊥ b)", "relative_intensity": 65, "raman_active": true, "kinetic_energy": "O 90%", "motion": "stretches Ta–O"}, {"frequency_cm-1": 516, "symmetry": "A′ (⊥ b)", "relative_intensity": 47, "raman_active": true, "kinetic_energy": "O 94%", "motion": "stretches Ta–O"}, {"frequency_cm-1": 517, "symmetry": "A″ (∥ b)", "relative_intensity": 44, "raman_active": true, "kinetic_energy": "O 96%", "motion": "stretches Ta–O"}, {"frequency_cm-1": 540, "symmetry": "A″ (∥ b)", "relative_intensity": 57, "raman_active": true, "kinetic_energy": "O 92%", "motion": "stretches Ta–O"}, {"frequency_cm-1": 565, "symmetry": "A′ (⊥ b)", "relative_intensity": 0, "raman_active": true, "kinetic_energy": "O 98%", "motion": "stretches Ta–O"}, {"frequency_cm-1": 579, "symmetry": "A′ (⊥ b)", "relative_intensity": 44, "raman_active": true, "kinetic_energy": "O 97%", "motion": "stretches Ta–O"}, {"frequency_cm-1": 589, "symmetry": "A″ (∥ b)", "relative_intensity": 0, "raman_active": true, "kinetic_energy": "O 99%", "motion": "stretches Ta–O"}, {"frequency_cm-1": 621, "symmetry": "A′ (⊥ b)", "relative_intensity": 78, "raman_active": true, "kinetic_energy": "O 94%", "motion": "stretches Ta–O"}, {"frequency_cm-1": 636, "symmetry": "A′ (⊥ b)", "relative_intensity": 25, "raman_active": true, "kinetic_energy": "O 90%", "motion": "stretches Ta–O"}, {"frequency_cm-1": 643, "symmetry": "A″ (∥ b)", "relative_intensity": 13, "raman_active": true, "kinetic_energy": "O 99%", "motion": "stretches Ta–O"}, {"frequency_cm-1": 665, "symmetry": "A′ (⊥ b)", "relative_intensity": 11, "raman_active": true, "kinetic_energy": "O 99%", "motion": "stretches Ta–O"}, {"frequency_cm-1": 733, "symmetry": "A″ (∥ b)", "relative_intensity": 0, "raman_active": true, "kinetic_energy": "O 99%", "motion": "stretches Ta–O"}, {"frequency_cm-1": 749, "symmetry": "A′ (⊥ b)", "relative_intensity": 2, "raman_active": true, "kinetic_energy": "O 99%", "motion": "stretches Ta–O"}, {"frequency_cm-1": 756, "symmetry": "A″ (∥ b)", "relative_intensity": 0, "raman_active": true, "kinetic_energy": "O 99%", "motion": "stretches Ta–O"}, {"frequency_cm-1": 759, "symmetry": "A′ (⊥ b)", "relative_intensity": 7, "raman_active": true, "kinetic_energy": "O 99%", "motion": "stretches Ta–O"}, {"frequency_cm-1": 839, "symmetry": "A′ (⊥ b)", "relative_intensity": 25, "raman_active": true, "kinetic_energy": "O 99%", "motion": "stretches Ta–O"}, {"frequency_cm-1": 868, "symmetry": "A″ (∥ b)", "relative_intensity": 12, "raman_active": true, "kinetic_energy": "O 100%", "motion": "stretches Ta–O"}, {"frequency_cm-1": 875, "symmetry": "A′ (⊥ b)", "relative_intensity": 3, "raman_active": true, "kinetic_energy": "O 99%", "motion": "stretches Ta–O"}, {"frequency_cm-1": 951, "symmetry": "A′ (⊥ b)", "relative_intensity": 0, "raman_active": true, "kinetic_energy": "O 100%", "motion": "stretches Ta–O"}]}, "structure": {"cell": {"a": 12.646, "b": 6.989, "c": 7.149, "beta": 121.84}, "sites": [["Ta", "2a", 0, 0, 0], ["Ta", "2a", 0.0483, 0, 0.5536], ["Ta", "2a", 0.4796, 0, 0.4523], ["Ta", "2a", 0.5438, 0, 0.0457], ["Ta", "4b", 0.2739, 0.2641, 0.0405], ["O", "2a", 0.0739, 0, 0.3191], ["O", "2a", 0.3158, 0, 0.161], ["O", "2a", 0.5091, 0, 0.7393], ["O", "2a", 0.5946, 0, 0.3662], ["O", "2a", 0.7285, 0, 0.1449], ["O", "2a", 0.8262, 0, 0.9457], ["O", "2a", 0.9562, 0, 0.7042], ["O", "4b", 0.1249, 0.208, 0.0603], ["O", "4b", 0.165, 0.1949, 0.737], ["O", "4b", 0.4238, 0.2005, 0.9943], ["O", "4b", 0.4255, 0.269, 0.3751]], "relaxed_in": "r²SCAN", "starting_structure": "a calculated one from the Materials Project"}, "ground_state": {"method": "r²SCAN", "program": "dft", "energy_above_hull_meV_per_atom": 56, "magnetic_order": "none"}, "notes_on_the_results": {"notes": ["The Born charges, as means over directions and each element's atoms, are 6.71 for Ta and −2.68 for O. A line's dipole needn't follow from the mean Born charges, since their principal values run from 3.59 to 9.70 for Ta and from −7.11 to −0.82 for O.", "The remaining notes are on the crystal's structure and ground state.", "The crystal lies 56 meV per atom above another structure of this formula, one built by analogy with a form of Nb₂O₅, in space group C2/c.", "Another structure of this formula, one from the Materials Project in space group C2/m, lies 42 meV per atom below the crystal."]}, "run_times": {"this_property": ["r²SCAN DFPT Γ-point phonons, permittivity and Born charges with their ground state (21 atoms, 48 k-points, further k-points of its own for the field's response): 69 s on 16 vCPUs (AMD EPYC)."]}}